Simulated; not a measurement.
{"formula": "NaSrTmCl6", "space_group": "P-31c", "property": "electric field gradients and quadrupole couplings", "method": {"name": "r²SCAN+rVV10", "program": "our DFT code", "known_error": "In our tests on 74 crystals, 83 quadrupole couplings of various elements lay typically 10% from the measured ones, and within 25% four times in five, though small ones can be far off."}, "notes": ["The gradients are for atoms at rest. Vzz is the tensor's principal value of largest size. A coupling is the size of eQVzz/h, for the isotope's tabulated quadrupole moment Q (Stone, IAEA, INDC(NDS)-0833, 2021).", "Any hyperfine field from the 4f moments of Tm is left out.", "The remaining notes are on the crystal's structure and ground state.", "Tm is calculated as trivalent, with its 4f electrons held in the core, so their moment and levels are left out. Its PAW file is pslibrary's, regenerated with an added f projector that was set by agreement with VASP.", "Tm's empty 4f level may really lie below the conduction band, and narrow the gap.", "The gap in r²SCAN+rVV10 is usually too narrow, unless a real 4f level lies inside it."], "values": {"sites": {"Na": {"Vzz_1e21_V_per_m2": 0.184, "asymmetry": 0.0, "isotope": "23Na", "quadrupole_coupling_size_MHz": 0.463, "highest_NQR_line_MHz": 0.232}, "Sr": {"Vzz_1e21_V_per_m2": 3.12, "asymmetry": 0.0, "isotope": "87Sr", "quadrupole_coupling_size_MHz": 23.0, "highest_NQR_line_MHz": 3.84}, "Tm": {"Vzz_1e21_V_per_m2": null}, "Cl": {"Vzz_1e21_V_per_m2": -4.43, "asymmetry": 0.71, "Vzz_axis": "at 83° to its shortest bond (to Tm)", "isotope": "35Cl", "quadrupole_coupling_size_MHz": 8.76, "highest_NQR_line_MHz": 4.73}}}, "structure": {"cell": {"a": 7.047, "c": 11.695}, "sites": [["Na", "2b", 0, 0, 0], ["Sr", "2c", "1/3", "2/3", 0.25], ["Tm", "2d", "2/3", "1/3", 0.25], ["Cl", "12i", 0.0315, 0.3599, 0.625]], "relaxed_in": "r²SCAN+rVV10", "starting_structure": "a calculated one from the Alexandria database"}, "ground_state": {"method": "r²SCAN+rVV10", "program": "our DFT code", "energy_above_hull_meV_per_atom": 29, "magnetic_order_without_4f_moments": "none"}, "notes_on_the_results": {"notes": ["In 10²¹ V/m², Vzz comes out as +2.24 (asymmetry 0.00) at Tm. That isn't given as a value, since the 4f electrons are frozen as a round shell, which leaves out their own gradient.", "By Löwdin's projections, Cl's p orbital along the axis of Vzz holds 1.88 electrons, and the two across it 1.82 each on average. These counts move charge from anions to cations, so they compare only between sites with like neighbours, and to about 0.03 electron. In our tests an imbalance of under 0.2 electron followed the gradient poorly."]}, "run_times": {"this_property": ["Our DFT code, r²SCAN+rVV10 single point with electric field gradients (18 atoms, 81 k-points): 14 s on 4 vCPUs (AMD EPYC).", "Our DFT code, r²SCAN+rVV10 single point (18 atoms, 81 k-points): 18 s on 4 vCPUs (AMD EPYC).", "Together these used 2.1 vCPU-minutes."]}}